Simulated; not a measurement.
{"formula": "Sc3Pd12Ga", "space_group": "P4/mmm", "property": "optical response and colour of a metal", "method": {"name": "r²SCAN", "program": "dft", "known_error": "In our tests on 21 metals, its reflectance near 633 nm missed the measured one by 4 percentage points in the median, but by 19 to 28 in copper, TiN and AuAl₂, and in an earlier test by 38 in VN."}, "notes": ["The spectrum is that of independent particles, without local fields or spin–orbit coupling. The free electrons' damping isn't calculated, but taken as 0.1 eV. The transitions between bands are smeared by 0.1 eV, and their lifetimes, which would smooth peaks and dips, are left out.", "A reflectance is a flat surface's at normal incidence, and the colour is that of its mirror reflection in daylight. They and ε are means over polarisations. The film is free-standing and has that mean ε, and the sunlight is AM1.5G. The sphere is far smaller than the wavelength, and a value for a range is a mean over photon energy.", "The lowest plasmon is taken as the first energy at which ε₁ rises through zero with an ε₂ under 2, or under 5 if that zero is sharp. The strongest peak of energy loss can lie far higher. Over 8 eV ε₁ often grazes zero, so the plasmon can be many eV wide, and another zero could have counted. Its energy hasn't been tested against measurement."], "structure": {"cell": {"a": 3.964, "c": 15.714}, "sites": [["Sc", "1a", 0, 0, 0], ["Sc", "2g", 0, 0, 0.254], ["Pd", "1c", 0.5, 0.5, 0], ["Pd", "1d", 0.5, 0.5, 0.5], ["Pd", "2h", 0.5, 0.5, 0.2534], ["Pd", "4i", 0, 0.5, 0.1266], ["Pd", "4i", 0, 0.5, 0.3804], ["Ga", "1b", 0, 0, 0.5]], "relaxed_in": "r²SCAN", "starting_structure": "a calculated one from the Alexandria database"}, "values": {"unscreened_plasma_energy_of_free_electrons_eV": 3.81, "least_unscreened_plasma_energy_over_polarisations_eV": 3.15, "polarisation_of_plasmon_and_onset": "across c", "lowest_plasmon_eV": 9.16, "interband_onset_eV": null, "reflectance_percent": {"450 nm": 68, "550 nm": 59, "633 nm": 53, "650 nm": 52}, "permittivity_at_633_nm": {"ε1": 16, "ε2": 26}, "interband_ε2": {"0.5 eV": 59, "0.75 eV": 31, "1 eV": 16, "1.25 eV": 14, "1.5 eV": 17, "2 eV": 27, "3 eV": 14, "5 eV": 7.3}, "colour_CIELAB": {"L*": 81, "a*": -2, "b*": -7, "C*": 8}, "sunlight_absorbed_by_an_opaque_piece_percent": 43, "daylight_through_a_10_nm_film_percent": 12, "width_of_hyperbolic_range_eV": 0.0, "absorption_of_a_small_sphere_in_water_um2_per_um3": {"400 to 700 nm": 9.7, "700 to 1350 nm": 5.6}, "mean_interband_ε2_from_800_to_2500_nm": 24}, "ground_state": {"method": "r²SCAN", "program": "dft", "energy_above_hull_meV_per_atom": 11, "magnetic_order": "none"}, "notes_on_the_results": {"notes": ["The free electrons' plasma energy is 3.81 eV (4.1 across c and 3.2 along c). The plasmon is given for light polarised across c, where the crystal conducts best. That polarisation's ε₁ first rises through zero at 1.09 eV, but with an ε₂ of 15 that is too damped to count as a plasmon. The lowest zero that is sharp, or has little loss, is the plasmon at 9.16 eV.", "Up to 8 eV, the mean ε₂ of the transitions between bands has local peaks of 37 at 2.4 eV and 14 at 4.0 eV. For light polarised across c, the ε₂ of the transitions between bands is already over 1 at 0.3 eV, the lowest energy that is looked at, so no onset is given. A clear window, in which it stays under 1 just above the plasmon, is looked for only where the plasmon lies under 5 eV.", "Between 0.5 and 5 eV, a small sphere of it in water absorbs with its most prominent peak at 1.12 eV, where its cross-section for each volume is 7.3 μm² per μm³ and ε is −1.2 + 16i for the polarisation that absorbs most. By 5 eV that cross-section has risen further, to 74. The sphere's plasmon needs ε₁ near −3.5 and a small ε₂.", "From 3.60 eV to 3.68 eV, ε₁ is negative for one polarisation and positive for another. But to count as hyperbolic it has to be larger in size than ε₂ in both, and no such range is 0.05 eV wide. Within that stretch it comes nearest at 3.64 eV, where ε is 0.19 + 13i across c and −1.3 + 11i along c."]}, "run_times": {"this_property": ["r²SCAN single point with independent-particle optics (16 atoms, 256 k-points, 128-point k-mesh for the optics, 283 bands, k·p interpolation between the k-points): 9.1 min on 4 vCPUs (Intel Xeon)."]}}